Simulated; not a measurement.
{"formula": "Zr3Br4Cl2", "space_group": "P3m1", "property": "electric field gradients and quadrupole couplings", "method": {"name": "r²SCAN+rVV10", "program": "dft", "known_error": "In our tests on 74 crystals, 83 quadrupole couplings of various elements lay typically 10% from the measured ones, and within 25% four times in five, though small ones can be far off."}, "notes": ["The gradients are for atoms at rest. Vzz is the tensor's principal value of largest size. A coupling is the size of eQVzz/h, for the isotope's tabulated quadrupole moment Q (Stone, IAEA, INDC(NDS)-0833, 2021). A site's number counts its element's sites in the structure's order."], "caution": "The crystal's structure or ground state is in some doubt; see the notes after the results.", "structure": {"cell": {"a": 3.487, "c": 20.779}, "sites": [["Zr", "1a", 0, 0, 0], ["Zr", "1a", 0, 0, 0.3449], ["Zr", "1b", "1/3", "2/3", 0.6658], ["Br", "1a", 0, 0, 0.5768], ["Br", "1a", 0, 0, 0.7548], ["Br", "1b", "1/3", "2/3", 0.089], ["Br", "1b", "1/3", "2/3", 0.911], ["Cl", "1b", "1/3", "2/3", 0.2643], ["Cl", "1b", "1/3", "2/3", 0.4255]], "relaxed_in": "r²SCAN+rVV10", "starting_structure": "a calculated one from the Alexandria database"}, "values": {"sites": {"Zr1": {"Vzz_1e21_V_per_m2": 1.61, "asymmetry": 0.0, "isotope": "91Zr", "quadrupole_coupling_size_MHz": 6.83, "highest_NQR_line_MHz": 2.05}, "Zr2": {"Vzz_1e21_V_per_m2": 2.84, "asymmetry": 0.0, "isotope": "91Zr", "quadrupole_coupling_size_MHz": 12.1, "highest_NQR_line_MHz": 3.63}, "Zr3": {"Vzz_1e21_V_per_m2": 1.58, "asymmetry": 0.0, "isotope": "91Zr", "quadrupole_coupling_size_MHz": 6.71, "highest_NQR_line_MHz": 2.01}, "Br1": {"Vzz_1e21_V_per_m2": 4.69, "asymmetry": 0.0, "isotope": "79Br", "quadrupole_coupling_size_MHz": 35.0, "highest_NQR_line_MHz": 17.5}, "Br2": {"Vzz_1e21_V_per_m2": 4.78, "asymmetry": 0.0, "isotope": "79Br", "quadrupole_coupling_size_MHz": 35.7, "highest_NQR_line_MHz": 17.8}, "Br3": {"Vzz_1e21_V_per_m2": 4.72, "asymmetry": 0.0, "isotope": "79Br", "quadrupole_coupling_size_MHz": 35.3, "highest_NQR_line_MHz": 17.6}, "Br4": {"Vzz_1e21_V_per_m2": 4.79, "asymmetry": 0.0, "isotope": "79Br", "quadrupole_coupling_size_MHz": 35.7, "highest_NQR_line_MHz": 17.9}, "Cl1": {"Vzz_1e21_V_per_m2": -0.72, "asymmetry": 0.0, "Vzz_axis": "along c", "isotope": "35Cl", "quadrupole_coupling_size_MHz": 1.42, "highest_NQR_line_MHz": 0.71}, "Cl2": {"Vzz_1e21_V_per_m2": -0.68, "asymmetry": 0.0, "Vzz_axis": "along c", "isotope": "35Cl", "quadrupole_coupling_size_MHz": 1.34, "highest_NQR_line_MHz": 0.671}}}, "ground_state": {"method": "r²SCAN+rVV10", "program": "dft", "energy_above_hull_meV_per_atom": 15, "magnetic_order": "none"}, "notes_on_the_results": {"notes": ["By Löwdin's projections, Cl1's p orbital along the axis of Vzz holds 1.80 electrons, and the two across it 1.77 each on average; Cl2's p orbital along the axis of Vzz holds 1.80 electrons, and the two across it 1.77 each on average. These counts move charge from anions to cations, so they compare only between sites with like neighbours, and to about 0.03 electron. In our tests an imbalance of under 0.2 electron followed the gradient poorly.", "The remaining notes are on the crystal's structure and ground state.", "At its size, the gap in r²SCAN+rVV10 is typically 20 to 40% too narrow, by our tests, and can be under half the real one."]}, "run_times": {"this_property": ["r²SCAN+rVV10 single point with electric field gradients (9 atoms, 225 k-points): 15 s on 4 vCPUs (AMD EPYC).", "r²SCAN+rVV10 single point (9 atoms, 225 k-points): 17 s on 4 vCPUs (AMD EPYC).", "Together these used 2.1 vCPU-minutes."]}}